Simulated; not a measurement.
{"film": "amorphous In–Ga–Zn oxide (In:Ga:Zn = 1:3:6)", "defect": "one added H", "series": "Added H atoms in amorphous In–Ga–Zn oxide (In:Ga:Zn = 1:3:6), from site to site", "method": "Plane-wave PAW DFT in our DFT code, at the one k-point (¼, ¼, ¼) and at the film's own fixed lattice. r²SCAN found the structures, with the middle of a smooth cutoff at 330 eV in the searches and then at 540 eV. HSE06, DD-PBE0 and HISS are single points at those structures, at 510 eV. DD-PBE0 has 1/ε∞ = 0.288 of exact exchange, by the film's calculated ε∞, and HISS is a double range-separated hybrid. An even number of electrons was relaxed without spin, and then tested for a lower magnetic state in r²SCAN, but in the hybrids only at saddles with a narrow gap. \"HSE06, relaxed\" is no single point, but has each structure converged again in HSE06. At each charge DFT relaxed starting structures about the site, and for a full shell that stayed there a learned potential proposed more. The lowest form at the site was taken, which needn't be the lowest in the cell. Where hops were searched, it then settled, step by step, into any lower minimum that it reaches with its electrons kept, either over less than 0.2 eV or, if that minimum is no hop away, by a way no higher than its lowest hop. Values are for the settled form unless they say otherwise. H was searched throughout one sphere, of radius 3.5 Å about an O, so its forms lie at different places. At +1 it's a hydroxyl. At −1 it was searched as H⁻ on metal, and separately as a hydroxyl beside two electrons that metals trap within 4.2 Å of the H, and a level takes the lower of those in each method unless it says otherwise. That second search mostly began by drawing two metals together as the O between them made way. It had no learned potential, hops or settling, so how fast its form arises is unknown, and charge 0 wasn't started from it. A hop moves an O or H by over 1.5 Å to another site, or changes what an H is bonded to. It keeps any trapped electrons at every minimum and saddle on its way, and in r²SCAN has a barrier back of at least 0.15 eV. Its barrier is r²SCAN's highest saddle over the start, with no zero-point energy or correction for images. Where it has several, those within 0.1 eV of that one were tested too, and some lower ones, as where its prefactor is large. Its rate adds the waiting time over any of them that lengthens the wait by a quarter or more in some method. An untested one may still be the slowest. A rate is along that one way, and counts no time in any minimum but the start. A hop's end may fall further. A single hop may be undone, so these aren't the activation energies of diffusion. Climbing-image nudged elastic bands (NEBs) ran towards the likeliest neighbouring minima. A saddle was sought at each hump, and any that converged was relaxed down both sides, until saddles, or NEBs with no hump, joined the two ends, or a few rounds had run. The lowest hops found are given, with each sort of end in turn. Rates are from harmonic transition-state theory with quantum modes and no thermal expansion, times Skodje and Truhlar's tunnelling factor for a parabolic barrier. A prefactor is one saddle's rate divided by exp(−barrier/kT), so it includes the zero-point energy, which the barrier leaves out. Every method's rate has r²SCAN's prefactor, in which any other mode within 15 cm⁻¹ of zero counts as 15. The modes are the whole cell's, at the lower cutoff. Structures and charges are r²SCAN's. In, Ga and Zn count as bonded to O within 2.65, 2.35 and 2.5 Å, and to H within 2.45, 2.2 and 2.25. A bond to O is broken or made if it passes that by 0.15 Å on both sides. Coordinates are in Å from the O, the vacant site, the H or the middle of two H.", "film's_making": "The film is modelled by 8 cubic, periodic and stoichiometric cells of 154 atoms, with no surface and no hydrogen of their own. A learned potential cooled each from a melt, at 10 K/ps from 1,900 to 700 K, at no pressure. r²SCAN relaxed the cells to zero pressure, though a cube keeps a shear stress of about 1 GPa, and aged them: it put a vacancy (neutral, and +2) or a proton at each O, or a hydride beside each metal atom, relaxed, undid that and relaxed again, and kept any form that was over 0.04 eV lower with no O–O or metal–metal bond. A wider search can still find lower ones. A sputtered or ALD film isn't made so, and its structure may differ.", "known_errors": "At 34 sites r²SCAN's search was repeated with twice the effort and another seed. Of their 50 lowest barriers, 37 stayed within 0.05 eV. The rest moved by a median of 24%, and three several-fold, mostly as the defect began in another form. At the full cutoff and with opposite finite differences, 12 hops' r²SCAN prefactors moved by 0.08 of a decade (root mean square; 20%), but the harmonic approximation itself wasn't tested. Converged again in cells eight times as large, in r²SCAN at the lower cutoff, 61 barriers moved by 0.10 eV (root mean square; 12% of their mean), and most where the defect rearranges the film widely. Nine more had saddles whose filled level lay over r²SCAN's conduction edge or within 0.3 eV of it, and at least four of those ionised. Even with their electrons kept at the defect, the nine fell by 25% on average (17% in HSE06 at those structures), and two by over 75%. At the same structures, 31 r²SCAN barriers differed in VASP by 0.05 eV (root mean square; 6%). Against the RPA at the same structures, 36 barriers of defects with H were on average 12% lower in r²SCAN, and 7 to 8% in HSE06 and DD-PBE0, while HISS's scattered by 12%. For 24 of bare vacancies, the root mean square difference was 5% in HSE06 and DD-PBE0, 10% in r²SCAN and 14% in HISS. ", "lab_check": "We found no measurement of single hops in a film, or of H⁻'s, so only H⁺'s long-range diffusion was tested. For H⁺ in crystalline In₂O₃, HSE06's diffusivity at 450 °C was 6 times the measured one, within our bar of 30 times, but its activation energy was 44% (0.21 eV) too high, which misses our bar of 25%. In amorphous InGaZnO₄, HSE06's diffusivity (a geometric mean of eight cells) was off from four measured ones by a factor of 12 (from the logarithms' root mean square), within the bar of 30, being about 12 times too low at 100 °C and 19 times too high at 400. Its activation energy was 54% (0.44 eV) over the slope through those four, which misses the bar of 25%, and the other methods' were 46 to 68% over. The search was widened after the first comparison, in which HSE06 had a factor of 14 and 61%. The four are from one study, by way of a later paper's figure, of films rich in H whose ratio we took to be 1:1:1, and don't lie on one line: deuterium's slope up to 200 °C is 0.89 eV, and H's from 300 °C is 1.29. In crystalline ZnO, where we set no bar as measured slopes disagree, HSE06's diffusivity at 300 °C was about 85 times two measured ones, which traps may lower. Models of films' anneals and transistors' drift that were built on like calculations have missed their tests against measurements.", "cell": {"atoms": "In7 Ga21 Zn42 O84", "side_Å": 12.43, "film's_density_g/cm³": 5.44}, "site": "cell 6, site 112, an O that was chosen at random, apart from its cell's others", "charges": [{"charge": "+1", "start": {"hydrogen_is": "a hydroxyl", "hydrogen": [{"nearest_O_Å": 0.997, "next_O_Å": 1.61, "between_those_O_Å": 2.59, "nearest_O's_metals": "Zn at 1.98 Å (4 O), Zn at 2.05 Å (4 O), Zn at 2.08 Å (4 O)", "Bader_charge_e": 0.62}]}, "search": "20 relaxations at neighbouring places, 36 NEBs and 40 saddles", "hops": [{"hop": "the proton moves to another O", "saddles_on_the_way": 4, "H_moves_Å": [2.16], "film's_change": {"furthest_move": "O by 1.70 Å", "move_over_0.5_Å": "6 O, 5 Zn and 2 Ga", "bonds_broken": "1 In–O, 2 Ga–O and 7 Zn–O", "bonds_made": "1 In–O, 3 Ga–O and 7 Zn–O"}, "saddle": {"its_unstable_mode_moves_most": "H", "hydrogen": [{"nearest_O_Å": 1.114, "next_O_Å": 1.33, "between_those_O_Å": 2.35, "nearest_O's_metals": "Ga at 1.88 Å (5 O), Ga at 2.06 Å (5 O), In at 2.31 Å (6 O)", "Bader_charge_e": 0.61}], "imaginary_wavenumber_cm⁻¹": 599}, "end": {"hydrogen_is": "a hydroxyl", "hydrogen": [{"nearest_O_Å": 0.981, "next_O_Å": 1.7, "between_those_O_Å": 2.64, "nearest_O's_metals": "Zn at 2.01 Å (4 O), Zn at 2.02 Å (5 O)", "Bader_charge_e": 0.59}]}, "end_over_the_start_eV": {"r²SCAN": 0.51, "HSE06": 0.61, "DD-PBE0": 0.64, "HISS": 0.79, "HSE06, relaxed": 0.62}, "barrier_eV": {"r²SCAN": 1.0, "HSE06": 1.11, "DD-PBE0": 1.15, "HISS": 1.37, "HSE06, relaxed": 1.12}, "barrier's_range_across_methods": {"eV": 0.37, "percent_of_their_mean": 32}, "zero-point_change_eV": -0.19, "rates": {"100 °C": {"prefactor_THz": 1800.0, "log10_of_the_rate_per_second": {"r²SCAN": 1.7, "HSE06": 0.2, "DD-PBE0": -0.3, "HISS": -3.2, "HSE06, relaxed": 0.2}, "range_in_decades": 5.0, "H's_rate_over_D's": 3.1}, "250 °C": {"prefactor_THz": 480.0, "log10_of_the_rate_per_second": {"r²SCAN": 5.0, "HSE06": 4.0, "DD-PBE0": 3.6, "HISS": 1.5, "HSE06, relaxed": 3.9}, "range_in_decades": 3.5, "H's_rate_over_D's": 2.2}, "400 °C": {"prefactor_THz": 250.0, "log10_of_the_rate_per_second": {"r²SCAN": 6.9, "HSE06": 6.1, "DD-PBE0": 5.8, "HISS": 4.2, "HSE06, relaxed": 6.0}, "range_in_decades": 2.7, "H's_rate_over_D's": 1.9}}}, {"hop": "the proton moves to another O", "saddles_on_the_way": 4, "at_the_highest": "H turns on its O", "H_moves_Å": [2.32], "film's_change": {"furthest_move": "O by 1.90 Å", "move_over_0.5_Å": "10 O, 9 Zn, 2 In and 1 Ga", "bonds_broken": "2 In–O, 2 Ga–O and 9 Zn–O", "bonds_made": "2 In–O, 3 Ga–O and 9 Zn–O"}, "saddle": {"its_unstable_mode_moves_most": "H", "hydrogen": [{"nearest_O_Å": 0.959, "next_O_Å": 2.64, "between_those_O_Å": 3.12, "nearest_O's_metals": "Zn at 1.96 Å (4 O), Zn at 1.97 Å (4 O)", "Bader_charge_e": 0.52}], "imaginary_wavenumber_cm⁻¹": 584}, "end": {"hydrogen_is": "a hydroxyl", "hydrogen": [{"nearest_O_Å": 1.052, "next_O_Å": 1.48, "between_those_O_Å": 2.53, "nearest_O's_metals": "Ga at 1.92 Å (4 O), Zn at 2.03 Å (4 O), Zn at 2.03 Å (4 O)", "Bader_charge_e": 0.61}]}, "end_over_the_start_eV": {"r²SCAN": 0.4, "HSE06": 0.5, "DD-PBE0": 0.53, "HISS": 0.71, "HSE06, relaxed": 0.5}, "barrier_eV": {"r²SCAN": 1.26, "HSE06": 1.4, "DD-PBE0": 1.42, "HISS": 1.55, "HSE06, relaxed": 1.39}, "barrier's_range_across_methods": {"eV": 0.29, "percent_of_their_mean": 21}, "zero-point_change_eV": -0.1, "rates": {"100 °C": {"prefactor_THz": 980.0, "log10_of_the_rate_per_second": {"r²SCAN": -2.0, "HSE06": -3.9, "DD-PBE0": -4.1, "HISS": -5.9, "HSE06, relaxed": -3.8}, "range_in_decades": 3.9, "H's_rate_over_D's": 1.6}, "250 °C": {"prefactor_THz": 670.0, "log10_of_the_rate_per_second": {"r²SCAN": 2.7, "HSE06": 1.4, "DD-PBE0": 1.2, "HISS": -0.1, "HSE06, relaxed": 1.4}, "range_in_decades": 2.8, "H's_rate_over_D's": 1.4}, "400 °C": {"prefactor_THz": 600.0, "log10_of_the_rate_per_second": {"r²SCAN": 5.4, "HSE06": 4.3, "DD-PBE0": 4.2, "HISS": 3.2, "HSE06, relaxed": 4.3}, "range_in_decades": 2.2, "H's_rate_over_D's": 1.3}}}, {"hop": "the proton moves to another O", "saddles_on_the_way": 4, "H_moves_Å": [1.97], "film's_change": {"furthest_move": "O by 1.99 Å", "move_over_0.5_Å": "6 O, 6 Zn and 1 Ga", "bonds_broken": "1 In–O, 2 Ga–O and 7 Zn–O", "bonds_made": "1 In–O, 3 Ga–O and 7 Zn–O"}, "saddle": {"its_unstable_mode_moves_most": "H", "hydrogen": [{"nearest_O_Å": 1.202, "next_O_Å": 1.23, "between_those_O_Å": 2.4, "nearest_O's_metals": "Ga at 1.87 Å (4 O), Zn at 2.13 Å (4 O), In at 2.23 Å (6 O)", "Bader_charge_e": 0.61}], "atoms_within_3.5_Å_of_the_moving_H_xyz": "H 0.00 0.00 0.00; O -1.19 0.03 0.14; O 1.11 -0.22 -0.47; Ga -0.02 -1.50 -1.36; Ga -1.22 1.46 1.34; Zn 1.57 1.58 -1.22; Zn 1.98 -1.36 0.94; O -0.27 2.12 -1.52; Zn -1.82 1.01 -1.64; O 0.74 -0.92 2.52; O -0.41 -2.77 -0.08; O -1.23 -0.66 -2.52; O 0.22 2.19 2.13; In -2.91 -1.12 0.99; O -2.12 0.34 2.58; O -2.32 2.51 0.38", "imaginary_wavenumber_cm⁻¹": 734}, "end": {"hydrogen_is": "a hydroxyl", "hydrogen": [{"nearest_O_Å": 0.972, "next_O_Å": 2.22, "between_those_O_Å": 2.68, "nearest_O's_metals": "Ga at 2.07 Å (5 O), Zn at 2.08 Å (4 O), Zn at 2.11 Å (4 O)", "Bader_charge_e": 0.57}]}, "end_over_the_start_eV": {"r²SCAN": 1.1, "HSE06": 1.27, "DD-PBE0": 1.3, "HISS": 1.48, "HSE06, relaxed": 1.27}, "barrier_eV": {"r²SCAN": 1.48, "HSE06": 1.61, "DD-PBE0": 1.65, "HISS": 1.83, "HSE06, relaxed": 1.61}, "barrier's_range_across_methods": {"eV": 0.34, "percent_of_their_mean": 21}, "zero-point_change_eV": -0.18, "rates": {"100 °C": {"prefactor_THz": 14000.0, "log10_of_the_rate_per_second": {"r²SCAN": -3.9, "HSE06": -5.6, "DD-PBE0": -6.1, "HISS": -8.5, "HSE06, relaxed": -5.6}, "range_in_decades": 4.6, "H's_rate_over_D's": 3.8}, "250 °C": {"prefactor_THz": 3600.0, "log10_of_the_rate_per_second": {"r²SCAN": 1.3, "HSE06": 0.1, "DD-PBE0": -0.3, "HISS": -2.0, "HSE06, relaxed": 0.0}, "range_in_decades": 3.3, "H's_rate_over_D's": 2.6}, "400 °C": {"prefactor_THz": 1900.0, "log10_of_the_rate_per_second": {"r²SCAN": 4.2, "HSE06": 3.2, "DD-PBE0": 2.9, "HISS": 1.6, "HSE06, relaxed": 3.2}, "range_in_decades": 2.6, "H's_rate_over_D's": 2.1}}, "notes": ["Its prefactor is unusually large, as the modes are much softer at the saddle. The harmonic rate may be too high, or another of its saddles may limit it."]}]}, {"charge": "−1", "start": {"hydrogen_is": "H on metal", "hydrogen": [{"nearest_O_Å": 2.355, "its_metals": "Zn at 1.57 Å (3 O), Zn at 1.88 Å (4 O)", "Bader_charge_e": -0.41}]}, "search": "22 relaxations at neighbouring places, 16 NEBs and 16 saddles", "ionising": "It can give electrons to the conduction band, as it becomes a hydroxyl. In r²SCAN the lowest such way found has its top 1.21 eV over the start. That is only an upper bound, and has no rate, since the band lies well over its true edge at this k-point.", "hops": [{"hop": "H moves among the metals", "saddles_on_the_way": 1, "H_moves_Å": [2.47], "film's_change": {"furthest_move": "O by 0.57 Å", "move_over_0.5_Å": "1 O"}, "saddle": {"its_unstable_mode_moves_most": "H", "hydrogen": [{"nearest_O_Å": 2.406, "its_metals": "Ga at 1.78 Å (4 O), Zn at 2.02 Å (3 O)", "Bader_charge_e": -0.47}], "imaginary_wavenumber_cm⁻¹": 168}, "end": {"hydrogen_is": "H on metal", "hydrogen": [{"nearest_O_Å": 2.429, "its_metals": "Ga at 1.65 Å (4 O), Zn at 1.78 Å (4 O)", "Bader_charge_e": -0.44}]}, "end_over_the_start_eV": {"r²SCAN": 0.75, "HSE06": 0.79, "DD-PBE0": 0.79, "HISS": 0.79, "HSE06, relaxed": 0.79}, "barrier_eV": {"r²SCAN": 1.0}, "barrier's_range_across_methods": {"eV": 0.08, "percent_of_their_mean": 8}, "zero-point_change_eV": -0.04, "rates": {"100 °C": {"prefactor_THz": 43.0, "log10_of_the_rate_per_second": {"r²SCAN": 0.1, "HSE06": -0.3, "DD-PBE0": -0.4, "HISS": -1.1, "HSE06, relaxed": -0.3}, "range_in_decades": 1.1, "H's_rate_over_D's": 1.4}, "250 °C": {"prefactor_THz": 34.0, "log10_of_the_rate_per_second": {"r²SCAN": 3.9, "HSE06": 3.6, "DD-PBE0": 3.5, "HISS": 3.0, "HSE06, relaxed": 3.6}, "range_in_decades": 0.8, "H's_rate_over_D's": 1.3}, "400 °C": {"prefactor_THz": 30.0, "log10_of_the_rate_per_second": {"r²SCAN": 6.0, "HSE06": 5.8, "DD-PBE0": 5.7, "HISS": 5.3, "HSE06, relaxed": 5.8}, "range_in_decades": 0.6, "H's_rate_over_D's": 1.2}}}, {"hop": "H moves among the metals", "saddles_on_the_way": 1, "H_moves_Å": [2.99], "film's_change": {"furthest_move": "Zn by 1.88 Å", "move_over_0.5_Å": "1 Zn, 2 O and 1 Ga", "bonds_broken": "2 Zn–O", "bonds_made": "1 Ga–O and 3 Zn–O"}, "saddle": {"its_unstable_mode_moves_most": "H", "hydrogen": [{"nearest_O_Å": 2.211, "its_metals": "Zn at 1.53 Å (3 O)", "Bader_charge_e": -0.3}], "atoms_within_3.5_Å_of_the_moving_H_xyz": "H 0.00 0.00 0.00; Zn -1.25 -0.48 -0.73; O 1.32 -1.20 1.30; O -2.62 0.19 0.78; O 1.56 0.94 -2.06; Ga 0.27 -2.65 0.95; O -1.25 -0.31 -2.69; Zn -0.34 1.33 -2.73; Zn -1.91 -0.76 2.32; Zn -2.41 2.06 0.25; O -1.41 2.44 -1.47; Zn 0.11 3.16 -0.51; O -1.52 -2.53 1.56; O -0.96 3.07 1.25", "imaginary_wavenumber_cm⁻¹": 60}, "end": {"hydrogen_is": "H on metal", "hydrogen": [{"nearest_O_Å": 2.347, "its_metals": "Zn at 1.55 Å (3 O), Ga at 2.12 Å (4 O)", "Bader_charge_e": -0.4}]}, "end_over_the_start_eV": {"r²SCAN": 0.84, "HSE06": 0.84, "DD-PBE0": 0.83, "HISS": 0.86, "HSE06, relaxed": 0.84}, "barrier_eV": {"r²SCAN": 1.01, "HSE06": 1.02, "DD-PBE0": 1.0, "HISS": 1.0, "HSE06, relaxed": 1.02}, "barrier's_range_across_methods": {"eV": 0.03, "percent_of_their_mean": 3}, "zero-point_change_eV": 0.0, "rates": {"100 °C": {"prefactor_THz": 6.2, "log10_of_the_rate_per_second": {"r²SCAN": -0.9, "HSE06": -1.0, "DD-PBE0": -0.6, "HISS": -0.7, "HSE06, relaxed": -1.0}, "range_in_decades": 0.3, "H's_rate_over_D's": 1.1}, "250 °C": {"prefactor_THz": 6.5, "log10_of_the_rate_per_second": {"r²SCAN": 3.1, "HSE06": 3.0, "DD-PBE0": 3.2, "HISS": 3.2, "HSE06, relaxed": 3.0}, "range_in_decades": 0.2, "H's_rate_over_D's": 1.1}, "400 °C": {"prefactor_THz": 6.7, "log10_of_the_rate_per_second": {"r²SCAN": 5.2, "HSE06": 5.2, "DD-PBE0": 5.4, "HISS": 5.3, "HSE06, relaxed": 5.2}, "range_in_decades": 0.2, "H's_rate_over_D's": 1.0}}}]}], "note_on_the_runs": "A run of rough relaxations has up to four, with the time of all and the steps of the longest.", "run_times": ["rough r²SCAN relaxations of a search, in our DFT code, 11 runs (155 atoms): 128 to 539 s each on 8 vCPUs (AMD EPYC).", "rough r²SCAN bands, with their saddles and descents, in our DFT code, 52 runs (155 atoms): 116 to 1,922 s each on 8 vCPUs (AMD EPYC, Intel Xeon).", "r²SCAN saddle search and single point, in our DFT code, 6 runs (155 atoms): 249 to 404 s each on 8 vCPUs (AMD EPYC).", "single points in HSE06, DD-PBE0, HISS, with the search for lower states, in our DFT code, 10 runs (155 atoms): 34 to 61 s each on one H200.", "HSE06 saddle search and single point, in our DFT code, 5 runs (155 atoms): 28 to 40 s each on one H200.", "r²SCAN relaxation and single point, in our DFT code, 5 runs (155 atoms): 184 to 264 s each on 8 vCPUs (AMD EPYC).", "HSE06 relaxation and single point, in our DFT code, 5 runs (155 atoms): 21 to 26 s each on one H200.", "the whole cell's rough r²SCAN force constants, by finite differences, in our DFT code, 7 runs (155 atoms): 136 to 190 s each on one H200.", "the whole cell's rough r²SCAN force constants, by finite differences, in our DFT code, 2 runs (155 atoms): 148 to 178 s each on one H100.", "single points in r²SCAN, HSE06, DD-PBE0, HISS, with the search for lower states, in our DFT code, 3 runs (155 atoms): 38 to 41 s each on one H100."]}